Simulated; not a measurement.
{"formula": "RbSm(CO3)2", "space_group": "C2/c", "property": "electric field gradients and quadrupole couplings", "method": {"name": "r²SCAN", "program": "our DFT code", "known_error": "In our tests on 74 crystals, 83 quadrupole couplings of various elements lay typically 10% from the measured ones, and within 25% four times in five, though small ones can be far off."}, "notes": ["The gradients are for atoms at rest. Vzz is the tensor's principal value of largest size. A coupling is the size of eQVzz/h, for the isotope's tabulated quadrupole moment Q (Stone, IAEA, INDC(NDS)-0833, 2021). A site's number counts its element's sites in the structure's order.", "Any hyperfine field from the 4f moments of Sm is left out.", "The remaining notes are on the crystal's structure and ground state.", "Sm is calculated as trivalent, with its 4f electrons held in the core, so their moment and levels are left out. Its PAW file is pslibrary's, regenerated with an added f projector that was set by agreement with VASP.", "Sm's empty 4f level may really lie below the conduction band, and narrow the gap.", "The gap in r²SCAN is usually too narrow, unless a real 4f level lies inside it."], "caution": "Some of these results are doubtful; see the notes after them.", "structure": {"cell": {"a": 8.803, "b": 9.589, "c": 7.154, "beta": 111.08}, "sites": [["Rb", "4e", 0, 0.1159, 0.25], ["Sm", "4e", 0, 0.5982, 0.25], ["C", "8f", 0.2279, 0.3786, 0.2531], ["O", "8f", 0.0865, 0.3829, 0.107], ["O", "8f", 0.1738, 0.2212, 0.73], ["O", "8f", 0.2407, 0.0212, 0.6198]], "relaxed_in": "r²SCAN", "starting_structure": "a calculated one from the Materials Project"}, "values": {"sites": {"Rb": {"Vzz_1e21_V_per_m2": 2.16, "asymmetry": 0.58, "Vzz_axis": "along b", "isotope": "87Rb", "quadrupole_coupling_size_MHz": 6.98, "highest_NQR_line_MHz": 3.68}, "Sm": {"Vzz_1e21_V_per_m2": null}, "C": {"Vzz_1e21_V_per_m2": 2.89, "asymmetry": 0.23}, "O1": {"Vzz_1e21_V_per_m2": 12.3, "asymmetry": 0.62, "isotope": "17O", "quadrupole_coupling_size_MHz": 7.6, "highest_NQR_line_MHz": 2.14}, "O2": {"Vzz_1e21_V_per_m2": -12.7, "asymmetry": 0.9, "isotope": "17O", "quadrupole_coupling_size_MHz": 7.83, "highest_NQR_line_MHz": 2.1}, "O3": {"Vzz_1e21_V_per_m2": 11.2, "asymmetry": 0.94, "isotope": "17O", "quadrupole_coupling_size_MHz": 6.94, "highest_NQR_line_MHz": 1.85}}}, "ground_state": {"method": "r²SCAN", "program": "our DFT code", "energy_above_hull_meV_per_atom": 0, "magnetic_order_without_4f_moments": "none"}, "notes_on_the_results": {"notes": ["In 10²¹ V/m², Vzz comes out as −8.63 (asymmetry 0.80) at Sm. That isn't given as a value, since the 4f electrons are frozen as a round shell, which leaves out their own gradient.", "Where the asymmetry is near 1, Vzz's sign and axis say little."]}, "run_times": {"this_property": ["Our DFT code, r²SCAN single point with electric field gradients (20 atoms, 144 k-points): 9 s on 16 vCPUs (AMD EPYC)."]}}